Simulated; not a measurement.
{"formula": "Bi4Ta2O11", "space_group": "P-1", "property": "band gap under pressure", "method": {"name": "r²SCAN, from cells of slightly less and more volume with the shape and atoms relaxed, at 0 K", "program": "dft", "known_error": "In our tests of r²SCAN on nine mostly stiff crystals without moments, the gap's dE/d ln V was on average 1.0 eV from the measured one and its dE/dP 7 meV per GPa, though a soft crystal's error per GPa can be many times that."}, "notes": ["The slopes leave out spin–orbit coupling, which can change them.", "The remaining notes are on the crystal's structure and ground state.", "With spin–orbit coupling a gap in r²SCAN is usually too narrow, so it needn't be nearer the real one than the gap without."], "caution": "Some of these results are doubtful; see the notes after them.", "values": {"gap_slope_with_pressure_meV_per_GPa": null, "gap_slope_with_log_volume_eV": null, "least_direct_gap_slope_with_log_volume_eV": null, "hydrostatic_bulk_modulus_GPa": 79.0}, "structure": {"cell": {"a": 6.614, "b": 7.667, "c": 9.943, "alpha": 79.01, "beta": 89.57, "gamma": 89.87}, "sites": [["Bi", "2i", 0.0679, 0.0488, 0.3168], ["Bi", "2i", 0.1093, 0.5459, 0.3316], ["Bi", "2i", 0.249, 0.8733, 0.023], ["Bi", "2i", 0.2646, 0.375, 0.0196], ["Ta", "2i", 0.4105, 0.2025, 0.6907], ["Ta", "2i", 0.4155, 0.7031, 0.6864], ["O", "2i", 0.0409, 0.0874, 0.1048], ["O", "2i", 0.0949, 0.6132, 0.1179], ["O", "2i", 0.1315, 0.2574, 0.6513], ["O", "2i", 0.1315, 0.6566, 0.6732], ["O", "2i", 0.2832, 0.2692, 0.2623], ["O", "2i", 0.2862, 0.8542, 0.2628], ["O", "2i", 0.3428, 0.9464, 0.7131], ["O", "2i", 0.3884, 0.1756, 0.8947], ["O", "2i", 0.4125, 0.6333, 0.9013], ["O", "2i", 0.482, 0.4538, 0.6848], ["O", "2i", 0.494, 0.7825, 0.4998]], "relaxed_in": "r²SCAN", "starting_structure": "a calculated one from the Materials Project"}, "ground_state": {"method": "r²SCAN", "program": "dft", "energy_above_hull_meV_per_atom": 0, "band_gap_eV": 3.29, "band_gap_with_spin_orbit_eV": 2.92, "magnetic_order": "none"}, "notes_on_the_results": {"notes": ["With 2% less and more volume (steps of 0.02 in ln V), and the shape and atoms relaxed, the pressure changes by +1.69 and −1.47 GPa, which is a bulk modulus of 79.0 GPa. Each 1% of volume changes a by 0.32%, b by 0.13% and c by 0.55%, and the angles too.", "The r²SCAN gap changes by −52 meV when squeezed and by +28 meV when stretched. Those make no single slope. The squeezed side alone gives a dE/d ln V of 2.60 eV and the stretched side 1.41, and neither counts as a result.", "The least direct gap changes by −61 meV when squeezed and by +18 meV when stretched. Those make no single slope. The squeezed side alone gives a dE/d ln V of 3.07 eV and the stretched side 0.92, and neither counts as a result.", "The remaining notes are on the crystal's structure and ground state.", "The ground state's band edges weren't searched for again with spin–orbit coupling, so its gap with that may be too wide.", "Without spin–orbit coupling, a wide gap in r²SCAN of an oxide of Bi is typically within about 10% of the measured edge of absorption."]}, "run_times": {"this_property": ["r²SCAN relaxation in a fixed cell, 11 runs (34 atoms, 90 k-points): from 3.2 min (5 steps) to 12 min (15 steps) on 16 vCPUs, summing to 77 min.", "r²SCAN single point with band energies, 3 runs (34 atoms, 18 k-points): from 36 s to 60 s (both of those: bands at 54 k-points) on 16 vCPUs, summing to 2.3 min.", "Together these used 21 vCPU-hours."]}}